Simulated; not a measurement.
{"formula": "Pd2Pt3", "space_group": "I4/mmm", "property": "phonon spectrum", "method": {"name": "harmonic phonons by finite displacements in r²SCAN", "program": "The DFT code for the forces and phonopy 4.13 for the interpolation, with our own scripts for the force constants and sums", "known_error": "Our tests against measurement had no spectrum whose electrons changed their state."}, "notes": ["Wavevectors q are in the reciprocal axes of the conventional cell.", "The values leave out spin–orbit coupling.", "The remaining notes are on the crystal's structure and ground state.", "r²SCAN can give a metal moments that are too large, or that the real one lacks, and can choose the wrong order."], "caution": "The crystal's structure or ground state is in some doubt; see the notes after the results.", "structure": {"cell": {"a": 2.774, "c": 19.675}, "sites": [["Pd", "4e", 0, 0, 0.4001], ["Pt", "2a", 0, 0, 0], ["Pt", "4e", 0, 0, 0.1997]], "relaxed_in": "r²SCAN", "starting_structure": "a calculated one from the Alexandria database"}, "values": {"has_imaginary_modes": null, "highest_frequency_cm-1": null, "mean_frequency_cm-1": null, "zero_point_energy_meV_per_atom": null, "vibrational_entropy_J_per_K_mol_atoms": null, "isochoric_heat_capacity_J_per_K_mol_atoms": null}, "ground_state": {"method": "r²SCAN", "program": "dft", "energy_above_hull_meV_per_atom": 13, "magnetic_order": "ferromagnetic"}, "notes_on_the_results": {"notes": ["The spectrum isn't settled, since the moments changed with the k-points and the smearing of the runs for the forces.", "So the following numbers, which the forces give all the same, don't count as values. They may be far off, and show neither that the crystal is stable nor that it would distort. They were found by frozen waves at 10 distinct wavevectors, interpolated by phonopy from a superlattice that is at least 7 Å across. The lowest mode is 16 cm⁻¹ at q = (0, 0, 1/2).", "At Γ the optical modes are at 61 (×2), 71 (×2), 104, 129 (×2), 130, 135 (×2), 193 and 198 cm⁻¹. The whole spectrum's top is 219 cm⁻¹.", "On the zone's boundary, where a wave doubles the cell, the lowest mode at each point is 32 cm⁻¹ at q = (0, 0, 1), 78 cm⁻¹ at q = (1/2, 0, 1/2) and 107 cm⁻¹ at q = (1/2, 1/2, 0). The softest has 84% of its kinetic energy on Pt and 16% on Pd, and moves the atoms mostly perpendicular to c. Pt moves furthest.", "The sums over the zone give a mean frequency of 129 cm⁻¹, a zero-point energy of 23.9 meV per atom, and at 298 K an entropy of 39.2 and a heat capacity of 24.1 J/(K·mol of atoms).", "The remaining notes are on the crystal's structure and ground state.", "The moments vanish in a run with spin–orbit coupling, so the magnetic order that is given may exist only without it."]}, "run_times": {"this_property": ["r²SCAN single point (5 atoms, 1,600 k-points, spin-polarised): 2.1 min on 4 vCPUs (Intel Xeon).", "r²SCAN single point, 37 runs (spin-polarised): from 4.7 min (5 atoms, 1,600 k-points) to 87 min (20 atoms, 400 k-points) on 16 vCPUs, summing to 19 h.", "phonopy, phonon spectrum and thermal properties from given force constants (5 atoms): 2 s on 4 vCPUs (Intel Xeon).", "Together these used 304 vCPU-hours."]}}